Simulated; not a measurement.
{"series": "Knocking Zn, kicked with one shared ligand, off bare amorphous InGaZnO₄, along the normal, after a modification (O replaced by 2 Br)", "what_changes": "the coverage, and with it the site", "about": "These values are gathered from the members' own records, and the series may have further members that aren't given here. A pair of members is compared in the methods that have both. The methods disagree on it if two put it in opposite orders, each by more than any stated margin, and it's otherwise too close to tell if one is within that margin. Signs are counted likewise. A percentage is null where the mean size is within the margin. Agreement between methods doesn't show that they're right.", "quantities": [{"quantity": "the least kick that takes it off, in eV", "methods_and_checks": ["Molecular dynamics in r²SCAN in VASP, on few k-points, with each threshold found to within 3%. Where surfaces are compared, each has one site, chosen for its few bonds to the host, and beside a foreign atom if any is. It needn't be the easiest site. A group's atoms all get the same velocity, and the threshold for a recoil of just one of them could be quite different. A sample was searched again in other functionals. Three thresholds in r²SCAN were checked against electron-beam damage. A threshold's largest part is the energy to free an atom, which was checked by 24 elements' cohesive energies, without zero-point or spin–orbit terms. In r²SCAN those are a mean of 0.36 eV (6%) off, and the differences between elements 0.51 eV (25%), of which 94% have the right sign. The three thresholds meet the marks that were set beforehand, and those differences miss theirs, of 20%. Neither check has a surface of this sort, so it's unchecked."], "members": [{"member": "1 in the cell, or 0.9 per nm²: ZnBr from atom 80, with 4 bonds to Br, O and Zn", "note": "After a weaker kick it comes back while moving fast sideways, and might then bounce off.", "r²SCAN": 11.9}, {"member": "4 in the cell, or 3.4 per nm²: ZnBr from atom 69, with 5 bonds to Br, In, O and Zn", "note": "ZnBr₂ leaves. Its own record lists doubts.", "r²SCAN": 4.35}]}, {"quantity": "the frozen removal energy, in eV", "methods_and_checks": ["In VASP, on few k-points. The energy to take the kicked atoms far away with every atom frozen, theirs and the slab's, as single points on the r²SCAN structure. The slab and the free atoms are each neutral, and each the lowest that a few starting spins led to. The other methods start from r²SCAN's electronic states, and only rVV10 has long-range dispersion. Nothing relaxes, so it's more than a desorption energy. It can't be measured."], "members": [{"member": "1 in the cell, or 0.9 per nm²: ZnBr from atom 80, with 4 bonds to Br, O and Zn", "r²SCAN": 6.6, "r²SCAN+rVV10": 6.91, "PBEsol": 6.41, "RPBE": 4.88, "HSE06": 6.46}, {"member": "4 in the cell, or 3.4 per nm²: ZnBr from atom 69, with 5 bonds to Br, In, O and Zn", "note": "Its own record lists doubts.", "r²SCAN": 6.36, "r²SCAN+rVV10": 6.76, "PBEsol": 6.1, "RPBE": 4.49, "HSE06": 6.23}], "agreement": {"margin": 0.1, "all methods": {"on_each_member's_sign": {"agree": 2, "disagree": 0}, "on_each_pair's_order": {"agree": 1, "disagree": 0}}, "r²SCAN+rVV10 against r²SCAN": {"on_each_member's_sign": {"agree": 2, "disagree": 0}, "on_each_pair's_order": {"agree": 1, "disagree": 0}, "mean_difference": 0.355, "mean_absolute_difference_as_percent_of_the_mean_size": 5.5, "mean_absolute_difference_in_changes_between_members_as_percent_of_their_mean_size": 37.5}, "PBEsol against r²SCAN": {"on_each_member's_sign": {"agree": 2, "disagree": 0}, "on_each_pair's_order": {"agree": 1, "disagree": 0}, "mean_difference": -0.225, "mean_absolute_difference_as_percent_of_the_mean_size": 3.5, "mean_absolute_difference_in_changes_between_members_as_percent_of_their_mean_size": 29.2}, "RPBE against r²SCAN": {"on_each_member's_sign": {"agree": 2, "disagree": 0}, "on_each_pair's_order": {"agree": 1, "disagree": 0}, "mean_difference": -1.79, "mean_absolute_difference_as_percent_of_the_mean_size": 27.7, "mean_absolute_difference_in_changes_between_members_as_percent_of_their_mean_size": 62.5}, "HSE06 against r²SCAN": {"on_each_member's_sign": {"agree": 2, "disagree": 0}, "on_each_pair's_order": {"agree": 1, "disagree": 0}, "mean_difference": -0.135, "mean_absolute_difference_as_percent_of_the_mean_size": 2.1, "mean_absolute_difference_in_changes_between_members_as_percent_of_their_mean_size": 4.2}}}]}